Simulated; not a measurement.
{"formula": "Pr2O2Se", "space_group": "P-3m1", "property": "lattice thermal conductivity", "of": {"temperature_K": 300}, "method": {"name": "the phonons' Boltzmann equation with three-phonon, four-phonon and isotope scattering, and wave-like tunnelling between branches, on forces from r²SCAN", "program": "Our DFT code, phono3py 4.13 and FourPhonon 1.3, with our own scripts for the force constants", "known_error": "In our test of r²SCAN near 300 K on 44 crystals that are bonded in three dimensions, it lay typically 13% above single crystals' measured values and 50% above polycrystals', and one in ten was off by a factor of 2."}, "notes": ["The crystal is taken as perfectly ordered, and any mixing of its elements on one kind of site, as in a solid solution, would usually lower the conductivity, and greatly if their masses differ widely.", "The conductivity is a mean over directions, for the perfect lattice as it is at 0 K, whether or not that survives to this temperature.", "The force constants were fitted to the forces in 114 randomly displaced supercells, with Born charges found by perturbation theory in our DFT code with r²SCAN.", "The strongest bonds set the cubic forces' share, which says little of a loosely held atom.", "The carriers' medians are weighted by the heat that each mode carries, and that of the free path needn't be the product of the other two. These medians follow whichever modes still carry the heat, so more scattering can raise them.", "Branches are counted from the lowest at each wavevector.", "The phonons' mesh has 2,601 wavevectors, and a listed mode's share of the heat is that of all its equivalent wavevectors together. The modes nearest Γ also stand for the longer waves that the mesh misses, so their shares, and those of the lowest frequencies, depend on the mesh.", "Tunnelling between branches is in the conductivity, and is left out of the shares of the heat and of the medians.", "The grains' walls are taken to scatter every phonon. The values by axis within one grain have the bulk crystal's tunnelling.", "The 4f levels of Pr, which scatter phonons and hold heat in a real crystal, are left out.", "Wavevectors q are in the reciprocal axes of the conventional cell.", "Our tests of these vibrations against measurement had no crystal with a partly filled 4f shell in the core.", "The remaining notes are on the crystal's structure and ground state.", "Pr is calculated as trivalent, with its 4f electrons held in the core, so their moment and levels are left out. Its PAW file is pslibrary's, regenerated with an added f projector that was set by agreement with VASP.", "Pr's filled 4f level can really lie above the anions' bands, and narrow the gap greatly.", "The gap in r²SCAN is usually too narrow, unless a real 4f level lies inside it."], "caution": "The crystal's structure or ground state is in some doubt; see the notes after the results.", "values": {"conductivity_W_per_m_K": 13, "conductivity_by_axis_W_per_m_K": {"a": 15, "b": 15, "c": 10}, "isotopically_pure_conductivity_W_per_m_K": 14, "conductivity_in_100_nm_grains_W_per_m_K": 8.1, "conductivity_by_axis_within_one_100_nm_grain_W_per_m_K": {"a": 9.2, "b": 9.2, "c": 5.9}, "frequency_below_which_heat_is_carried_in_100_nm_grains_cm-1": {"50%": 89, "90%": 138}, "percent_of_heat_by_the_lowest_three_branches_in_100_nm_grains": 75, "lattice_thermal_diffusivity_mm2_per_s": 7.3, "isochoric_heat_capacity_MJ_per_m3_K": 1.81, "heat_carriers": {"median_free_path_nm": 48, "median_speed_km_per_s": 2.4, "median_lifetime_ps": 20, "percent_of_heat_capacity_that_carries_half_the_heat": 3.4}, "frequency_below_which_heat_is_carried_cm-1": {"50%": 77, "90%": 126}, "percent_of_heat_by_frequency_cm-1": {"0 to 20": 2, "20 to 40": 17, "40 to 60": 15, "60 to 80": 18, "80 to 100": 20, "100 to 120": 14, "120 to 140": 7, "140 to 160": 2, "over 160": 4}, "percent_of_heat_by_branch": {"1": 31, "2": 26, "3": 25, "4": 7, "5": 5, "6": 1, "7 to 15": 5}, "modes_that_carry_the_most_heat": [{"branch": 3, "at": "q = (1/17, 0, 0)", "equivalent_wavevectors": 6, "frequency_cm-1": 29, "speed_km_per_s": 5.1, "lifetime_ps": 88, "percent_of_heat": 3.1}, {"branch": 2, "at": "q = (0, 1/17, 1/9)", "equivalent_wavevectors": 6, "frequency_cm-1": 22, "speed_km_per_s": 2.9, "lifetime_ps": 200, "percent_of_heat": 1.9}, {"branch": 1, "at": "q = (0, 1/17, 1/9)", "equivalent_wavevectors": 6, "frequency_cm-1": 22, "speed_km_per_s": 2.8, "lifetime_ps": 180, "percent_of_heat": 1.6}, {"branch": 3, "at": "q = (1/17, 0, 1/9)", "equivalent_wavevectors": 6, "frequency_cm-1": 40, "speed_km_per_s": 5.0, "lifetime_ps": 50, "percent_of_heat": 1.5}, {"branch": 1, "at": "q = (1/17, 0, 0)", "equivalent_wavevectors": 6, "frequency_cm-1": 15, "speed_km_per_s": 2.7, "lifetime_ps": 150, "percent_of_heat": 1.4}, {"branch": 2, "at": "q = (1/17, 0, 1/9)", "equivalent_wavevectors": 6, "frequency_cm-1": 23, "speed_km_per_s": 2.9, "lifetime_ps": 140, "percent_of_heat": 1.3}, {"branch": 1, "at": "q = (0, 2/17, 1/9)", "equivalent_wavevectors": 6, "frequency_cm-1": 33, "speed_km_per_s": 2.4, "lifetime_ps": 210, "percent_of_heat": 1.1}, {"branch": 3, "at": "q = (1/17, 1/17, 1/9)", "equivalent_wavevectors": 12, "frequency_cm-1": 56, "speed_km_per_s": 4.9, "lifetime_ps": 25, "percent_of_heat": 1.1}], "heat_capacity_weighted_anharmonic_linewidth_percent_of_frequency": 1.3, "cubic_forces_at_classical_thermal_displacements_percent_of_harmonic": 15, "four_phonon_percent_of_heat_carrying_phonons_scattering": 6, "tunnelling_percent_of_conductivity": 1}, "structure": {"cell": {"a": 4.047, "c": 7.104}, "sites": [["Pr", "2d", "1/3", "2/3", 0.288], ["O", "2d", "1/3", "2/3", 0.6256], ["Se", "1a", 0, 0, 0]], "relaxed_in": "r²SCAN", "starting_structure": "a measured one from the Crystallography Open Database"}, "ground_state": {"method": "r²SCAN", "program": "our DFT code", "energy_above_hull_meV_per_atom": 0, "magnetic_order_without_4f_moments": "none"}, "notes_on_the_results": {"notes": ["The conductivity would be 7% higher without four-phonon scattering, and 2% lower in the relaxation-time approximation.", "Our own correction for the longest sound waves, which phono3py's mesh samples poorly, gives 6% of the conductivity.", "By the fitted force constants, the lowest optical mode at Γ is 106 cm⁻¹, moving the atoms mostly perpendicular to c, with 98% of its kinetic energy on Pr; and the lowest mode of the waves that double the cell, at A, is 62 cm⁻¹, moving the atoms mostly perpendicular to c, with 92% of its kinetic energy on Pr.", "A separate calculation of its harmonic spectrum, by frozen waves, found no imaginary mode at its own wavevectors.", "The remaining notes are on the crystal's structure and ground state.", "Learned potentials relaxed some other structures of this formula and put them higher, and DFT didn't calculate them, so one may still be lower."]}, "run_times": {"this_property": ["Drawing of randomly displaced supercells: 1 s on 4 vCPUs (AMD EPYC).", "Our DFT code, r²SCAN single point, 116 runs: from 9 s (20 atoms, 2×2×2 k-mesh) to 35 s (30 atoms, 12 k-points) on 4 vCPUs (AMD EPYC), summing to 31 min.", "Our DFT code, r²SCAN single point, 2 runs (30 atoms, 18 k-points): 15 to 19 s each on 16 vCPUs (AMD EPYC).", "Our DFT code, r²SCAN DFPT permittivity and Born charges with their ground state (5 atoms, 144 k-points, 144-point k-mesh for the field's response in a reduced basis, 600-point k-mesh for the sum of the electric susceptibility): 1.9 min on 4 vCPUs (AMD EPYC).", "phono3py and FourPhonon, phonon Boltzmann transport with three-phonon scattering and randomly sampled four-phonon processes, after a fit of force constants to given forces (5 atoms, 2,601 three-phonon q-points): 2.5 min on 16 vCPUs (AMD EPYC).", "Together these used 3.0 vCPU-hours."]}}